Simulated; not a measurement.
{"formula": "PbAlO(BO3)", "space_group": "Pnma", "property": "Seebeck coefficient against doping and temperature", "of": {"carriers": "holes"}, "method": {"name": "Boltzmann equation at a constant relaxation time, on r²SCAN's bands with spin–orbit coupling", "program": "The DFT code and BoltzTraP2 26.3.1", "known_error": "In our only tests with gaps over 1 eV in r²SCAN, on three oxides and TiCoSb, whose gaps reach 2.2 eV, it fell short of all 14 measured coefficients, typically by a third. Our checks add no k-points between the lines that a note describes, so a value can occasionally be off by several times what they show, above all where many bands cross near an edge, as in a supercell."}, "notes": ["Each mass is that of one parabolic band with as many holes and the same conductivity or Seebeck coefficient.", "The values without an axis are for grains of all orientations side by side.", "While one sign of carrier conducts, the coefficient depends on how the relaxation time changes with energy, and not on its length. The second set of values has scattering in proportion to the density of states, which in doped crystals missed measurements by more, nearly always falling short, and sometimes had the wrong sign.", "The highest power factor is sought among the dopings of 10¹⁷ to 10²¹ per cm³ that give the coefficient the carriers' own sign, and leave the Fermi level within 0.5 eV of the gap.", "Doping only moves the Fermi level in the static crystal's bands, which is crude at 10²¹ per cm³. Phonon drag and polarons are left out, and whether the crystal can be so doped or so heated isn't calculated.", "The remaining notes are on the crystal's structure and ground state.", "The gap in r²SCAN is typically 20 to 30% too narrow, by our tests.", "With spin–orbit coupling a gap in r²SCAN is usually too narrow, so it needn't be nearer the real one than the gap without."], "values": {"net_doping_per_cm3": [1e+18, 1e+19, 1e+20, 1e+21], "seebeck_coefficient_microvolt_per_K": {"300 K": [534, 338, 155, 41], "600 K": [625, 427, 235, 80], "900 K": [678, 480, 284, 113]}, "seebeck_coefficient_with_scattering_by_density_of_states_microvolt_per_K": {"300 K": [488, 292, null, 16], "600 K": [574, 376, 186, 37], "900 K": [622, 424, 230, 58]}, "seebeck_coefficient_by_axis_microvolt_per_K": {"a": {"300 K": [537, 340, 158, 41], "600 K": [628, 430, 237, 79], "900 K": [680, 482, 287, 114]}, "b": {"300 K": [null, null, 156, 42], "600 K": [626, 428, 236, 82], "900 K": [680, 482, 286, 115]}, "c": {"300 K": [533, 336, 154, 41], "600 K": [623, 425, 233, 80], "900 K": [676, 478, 283, 111]}}, "conductivity_over_relaxation_time_1e18_per_ohm_m_s": {"300 K": [0.022, 0.22, 2.2, 18], "600 K": [0.021, 0.21, 2.0, 17], "900 K": [0.019, 0.19, 1.9, 16]}, "conductivity_over_relaxation_time_by_axis_1e18_per_ohm_m_s": {"a": {"300 K": [0.012, 0.12, 1.2, 11], "600 K": [0.012, 0.12, 1.2, 10], "900 K": [0.011, 0.11, 1.1, 9.3]}, "b": {"300 K": [null, null, 1.7, 15], "600 K": [0.017, 0.17, 1.7, 14], "900 K": [0.016, 0.16, 1.5, 13]}, "c": {"300 K": [0.036, 0.36, 3.5, 29], "600 K": [0.033, 0.33, 3.3, 28], "900 K": [0.03, 0.3, 3.0, 25]}}, "fermi_level_below_the_valence_band_top_eV": {"300 K": [-0.1, -0.03, 0.04, 0.24], "600 K": [-0.25, -0.13, 0.0, 0.23], "900 K": [-0.42, -0.24, -0.06, 0.2]}, "conductivity_mass_in_electron_masses": {"300 K": [1.3, 1.3, 1.3, 1.5], "600 K": [1.4, 1.4, 1.4, 1.6], "900 K": [1.5, 1.5, 1.5, 1.8]}, "seebeck_mass_in_electron_masses": {"300 K": [1.4, 1.4, 1.4, 1.4], "600 K": [1.4, 1.4, 1.4, 1.4], "900 K": [1.4, 1.4, 1.4, 1.4]}, "highest_power_factor_over_relaxation_time_1e10_W_per_m_K2_s": {"300 K": 5.2, "600 K": 14, "900 K": 22}, "doping_at_that_power_factor_per_cm3": {"300 K": 1e+20, "600 K": 3e+20, "900 K": 5e+20}, "seebeck_coefficient_at_that_power_factor_microvolt_per_K": {"300 K": 137, "600 K": 146, "900 K": 156}, "gap_of_these_bands_eV": 3.24}, "structure": {"cell": {"a": 7.026, "b": 5.747, "c": 8.044}, "sites": [["Pb", "4c", 0.0688, 0.25, 0.362], ["Al", "4a", 0, 0, 0], ["B", "4c", 0.271, 0.25, 0.7571], ["O", "4c", 0.1642, 0.25, 0.9005], ["O", "4c", 0.4022, 0.25, 0.3888], ["O", "8d", 0.1729, 0.5437, 0.1842]], "relaxed_in": "r²SCAN", "starting_structure": "a measured one from the Crystallography Open Database"}, "ground_state": {"method": "r²SCAN", "program": "dft", "energy_above_hull_meV_per_atom": 0, "magnetic_order": "none"}, "notes_on_the_results": {"notes": ["The bands have a gap of 3.24 eV, against a gap of 3.43 eV without spin–orbit coupling.", "Within 0.3 eV of their top, the valence bands have maxima at Γ (one valley).", "The sums count the calculated bands' states within 1.2 eV of the band edges, with BoltzTraP2's limit on the Fermi function's argument (fd._FD_XMAX) set to 60. For the second set, our script finds the mean squared velocity at each energy in bins of 0.005 meV, on up to eight randomly shifted k-meshes.", "BoltzTraP2 interpolated the bands from 543 k-points that symmetry leaves distinct, and misses further points near the edges by about 1 meV. The crystal's lattice planes lie up to 8.0 Å apart, so each k-point near a band edge was put on a line of 12 across the zone, at right angles to those planes. As a check, the sums were repeated with lines of half as many, and with a Fourier series that is smoother from one line to the next, each time with other random shifts. That changes the given tables of Seebeck coefficients and conductivities by 5% or less, with a coefficient's size taken as at least 86 μV/K and at most 500. Any that it changes by over 5%, or doesn't give, is null, as is an axis's coefficient wherever its conductivity is. So is any mass or power factor that rests on one, or itself changes by over 10%, or whose best doping isn't settled."]}, "run_times": {"this_property": ["r²SCAN+SOC single point with band energies, 3 runs (28 atoms, 36 k-points): from 23 s (bands at 30 k-points) to 96 s (bands at 153 k-points) on 16 vCPUs (AMD EPYC), summing to 2.9 min.", "r²SCAN+SOC single point with band energies, 2 runs (28 atoms, 36 k-points, bands at 133 k-points): 58 s to 2.8 min each on 16 vCPUs (Intel Xeon).", "BoltzTraP2, band interpolation and Boltzmann transport, 3 runs (28 atoms, 10 bands): from 10 s to 20 s (both of those: 543 irreducible k-points) on 4 vCPUs, summing to 49 s.", "BoltzTraP2, band interpolation and search for valleys (28 atoms, 10 bands, 283 irreducible k-points): 3 s on 4 vCPUs (AMD EPYC).", "Together these used 1.8 vCPU-hours."]}}